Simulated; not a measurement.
{"formula": "CrSbTe", "space_group": "P2_13", "property": "band gap and magnetic moments under pressure", "method": {"name": "r²SCAN, from cells of slightly less and more volume with the shape and atoms relaxed, at 0 K", "program": "dft", "known_error": "In our tests of r²SCAN on nine mostly stiff crystals without moments, the gap's dE/d ln V was on average 1.0 eV from the measured one and its dE/dP 7 meV per GPa, though a soft crystal's error per GPa can be many times that, and those tests say nothing of a magnet's slopes."}, "notes": ["The slopes leave out spin–orbit coupling, which can change them.", "The remaining notes are on the crystal's structure and ground state.", "r²SCAN can choose the wrong magnetic order, or give one to a crystal that really has none."], "caution": "The crystal's structure or ground state is in some doubt; see the notes after the results.", "values": {"gap_slope_with_pressure_meV_per_GPa": 28.7, "gap_slope_with_log_volume_eV": -1.86, "least_direct_gap_slope_with_log_volume_eV": -1.54, "log_moment_slope_with_log_volume": 0.6, "hydrostatic_bulk_modulus_GPa": 65.0}, "structure": {"cell": {"a": 6.674}, "sites": [["Cr", "4a", 0.2494, 0.2494, 0.2494], ["Sb", "4a", 0.6262, 0.6262, 0.6262], ["Te", "4a", 0.8705, 0.8705, 0.8705]], "relaxed_in": "r²SCAN", "starting_structure": "a guess, made by putting other elements into a known structure and scaling its cell"}, "ground_state": {"method": "r²SCAN", "program": "dft", "energy_above_hull_meV_per_atom": 39, "band_gap_eV": 0.58, "band_gap_with_spin_orbit_eV": 0.55, "magnetic_order": "ferromagnetic"}, "notes_on_the_results": {"notes": ["With 2% less and more volume (steps of 0.02 in ln V), and the shape and atoms relaxed, in the same magnetic order, the pressure changes by +1.36 and −1.24 GPa, which is a bulk modulus of 65.0 GPa.", "The r²SCAN gap changes by +37 meV when squeezed and by −37 meV when stretched, so dE/d ln V is −1.86 eV and dE/dP is 28.7 meV per GPa.", "The least direct gap changes by +31 meV when squeezed and by −31 meV when stretched, so its dE/d ln V is −1.54 eV and its dE/dP is 23.7 meV per GPa.", "The integral of the spin density's size, which is 1.32 μB per atom, changes by −1.18% when squeezed and by +1.22% when stretched, so d ln m/d ln V is 0.60. The net moment doesn't change.", "The remaining notes are on the crystal's structure and ground state.", "Without a U, the gap in r²SCAN of a compound with moments on an open d shell can be several times too narrow."]}, "run_times": {"this_property": ["r²SCAN relaxation in a fixed cell, 3 runs (12 atoms, 128 k-points, spin-polarised, 4 steps): 26 to 27 s each on 16 vCPUs (AMD EPYC), summing to 80 s.", "r²SCAN single point with band energies, 3 runs (12 atoms, 128 k-points, spin-polarised): from 13 s (bands at 22 k-points) to 16 s (bands at 23 k-points) on 16 vCPUs (AMD EPYC), summing to 42 s.", "Together these used 33 vCPU-minutes."]}}